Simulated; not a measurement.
{"formula": "Sr7PoBr12", "space_group": "R-3", "property": "Bader charges", "method": {"name": "r²SCAN+rVV10, with Bader's analysis of the density", "program": "our DFT code", "known_error": "In our tests on over 100 crystals, our DFT code's and VASP's mean charges of an element differed by 0.01 e in the median, and by about 0.3 e at most, in perchlorates, where our DFT code's match a calculation with all the electrons."}, "notes": ["A Bader charge is not an oxidation state: in a salt it's usually smaller, and in an alloy it also counts how the atoms share the space.", "Our own script averages the atoms' charges, and gives any maximum of the density on a bond between two like atoms of a non-metal or metalloid to those atoms.", "The values leave out spin–orbit coupling.", "The remaining notes are on the crystal's structure and ground state.", "Nearly all the compounds of Po from which the hull is built are copies of like elements' compounds, so a missing competing phase is likelier than usual.", "Without spin–orbit coupling, the gap in r²SCAN+rVV10 of a compound of Pb, Bi or Po can be far wider than the real one, as it is in PbTe and Bi₂Te₃.", "With spin–orbit coupling a gap in r²SCAN+rVV10 is usually too narrow, so it needn't be nearer the real one than the gap without."], "structure": {"cell": {"a": 16.01, "c": 10.962}, "sites": [["Sr", "3a", 0, 0, 0], ["Sr", "18f", 0.0374, 0.1851, 0.3226], ["Po", "3b", 0, 0, 0.5], ["Br", "18f", 0.0338, 0.5798, 0.1576], ["Br", "18f", 0.0356, 0.1652, 0.8311]], "relaxed_in": "r²SCAN+rVV10", "starting_structure": "a guess, made by putting other elements into a known structure and scaling its cell"}, "values": {"mean_charges_e": {"Sr": 1.58, "Po": -1.39, "Br": -0.8}, "mean_basin_volumes_Å3": {"Sr": 20.0, "Po": 52.1, "Br": 45.9}}, "ground_state": {"method": "r²SCAN+rVV10", "program": "our DFT code", "energy_above_hull_meV_per_atom": 84, "magnetic_order": "none"}, "notes_on_the_results": {"notes": ["The basins leave out 9% of the cell, where the density is under 0.001 electrons per bohr³."]}, "run_times": {"this_property": ["Our DFT code, r²SCAN+rVV10 single point with Bader charges (20 atoms, 4×4×4 k-mesh): 20 s on 16 vCPUs (Intel Xeon)."]}}